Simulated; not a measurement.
{"formula": "Cs2PtPo2", "space_group": "Immm", "property": "relaxed structure and formation energy", "method": {"name": "r²SCAN+rVV10", "program": "our DFT code", "known_error": "On compounds with a large volume per atom in our tests, it missed measured formation enthalpies by 0.06 eV per atom and volumes by 1.7% on average."}, "notes": ["A learned potential took the relaxation's first steps, and DFT finished it. No distortion of lower symmetry was looked for, except any that an order of spins or orbitals brings, so the crystal may be unstable against one.", "The values with spin–orbit coupling rest on a further run, with no atom moved. All the others leave it out. In our tests on six compounds, our DFT code and VASP differed by 0.01 eV per atom on average in the coupling's effect on the formation energy.", "The hull is built from a list of measured and predicted phases of these elements, in the same method. Most of those were relaxed by a learned potential and then loosely by DFT, which in a few left the potential's cell as it was.", "In our tests the cohesive energies of 22 transition metals missed by 0.4 eV per atom on average, and a compound carries its elements' errors in proportion.", "Without spin–orbit coupling, which lowers free atoms of Tl, Pb, Bi and Po, the cohesive energy is too high.", "The density takes Po's mass number as 209.", "The formation energy is relative to bcc Cs, fcc Pt and simple cubic Po.", "Our list of phases has no other structure of this formula, so none was compared.", "Nearly all the compounds of Po from which the hull is built are copies of like elements' compounds, so a missing competing phase is likelier than usual.", "Polonium has no stable isotope, so this crystal is radioactive.", "Without spin–orbit coupling, the gap in r²SCAN+rVV10 of a compound of Pb, Bi or Po can be far wider than the real one, as it is in PbTe and Bi₂Te₃.", "With spin–orbit coupling a gap in r²SCAN+rVV10 is usually too narrow, so it needn't be nearer the real one than the gap without."], "structure": {"cell": {"a": 4.123, "b": 8.446, "c": 11.445}, "sites": [["Cs", "4i", 0, 0, 0.294], ["Pt", "2b", 0, 0.5, 0.5], ["Po", "4g", 0, 0.2146, 0]], "relaxed_in": "r²SCAN+rVV10", "before_relaxation": {"source": "a calculated one, made by putting other elements into a structure from the Materials Project or the Crystallography Open Database, with its cell estimated from like compounds, by learned potentials and a fit to DFT's volumes", "space_group": "Immm", "cell": {"a": 4.147, "b": 8.629, "c": 11.503}, "sites": [["Cs", "4i", 0, 0, 0.2945], ["Pt", "2b", 0, 0.5, 0.5], ["Po", "4g", 0, 0.2146, 0]]}}, "values": {"formation_energy_eV_per_atom": -0.794, "energy_above_hull_meV_per_atom": 0, "cohesive_energy_eV_per_atom": 3.31, "band_gap_eV": 0.83, "gap_is_direct": false, "least_direct_gap_eV": 1.42, "density_g_per_cm3": 7.32, "volume_Å3_per_atom": 39.86, "magnetic_order": "none", "formation_energy_with_spin_orbit_eV_per_atom": -0.7, "band_gap_with_spin_orbit_eV": 0.49, "least_direct_gap_with_spin_orbit_eV": 1.11, "dimensions_of_bonding": 3, "is_polar": false, "nearest_neighbours_Å": {"Pt–Po": 2.75, "Cs–Po": 3.82}, "neighbours": {"Cs": "6 Po (2 at 3.82 and 4 at 3.95 Å), 2 Pt at 3.95 Å and 7 Cs (2 at 4.12, 1 at 4.72 and 4 at 4.81 Å)", "Pt": "4 Po at 2.75 Å and 4 Cs at 3.95 Å", "Po": "2 Pt at 2.75 Å (97° apart), 1 Po at 3.63 Å and 6 Cs (2 at 3.82 and 4 at 3.95 Å)"}, "lowest_mixture_of_other_formulas": [{"formula": "Cs5Po3", "space_group": "I4/m", "share_of_atoms": 0.64, "formation_energy_eV_per_atom": -1.105, "structure_is_by_analogy": true}, {"formula": "Pt3Po4", "space_group": "R-3m", "share_of_atoms": 0.28, "formation_energy_eV_per_atom": -0.264, "structure_is_by_analogy": true}, {"formula": "Pt", "share_of_atoms": 0.08}], "energy_above_that_mixture_meV_per_atom": -13}, "notes_on_the_results": {"notes": ["The relaxed crystal is itself among the listed phases, one built by analogy with a form of Rb₂PtTe₂.", "No moments survive from a start with parallel spins.", "The band gap is indirect, from Γ to a point near k = (0.27, 0.5, 0). The least direct gap lies at a point near k = (0.24, 0.42, 0.04). Here k is in the reciprocal axes of the conventional cell."]}, "run_times": {"relaxation_and_ground_state": ["Our DFT code, r²SCAN+rVV10 single point, 3 runs (5 atoms): from 18 s (320 k-points) to 40 s (48 k-points, spin-polarised) on 4 vCPUs (Intel Xeon), summing to 79 s.", "Our DFT code, r²SCAN+rVV10 relaxation (5 atoms, 96 k-points, 20 steps): 8.5 min on 4 vCPUs (Intel Xeon).", "Our DFT code, r²SCAN+rVV10 relaxation (5 atoms, 288 k-points, 2 steps): 8 s on 16 vCPUs (AMD EPYC).", "Our DFT code, r²SCAN+rVV10 single point with band energies, 3 runs (5 atoms, 135 k-points): from 17 s (bands at 34 k-points) to 27 s (bands at 115 k-points) on 4 vCPUs (Intel Xeon), summing to 62 s.", "Our DFT code, r²SCAN+rVV10+SOC single point with band energies, 2 runs (5 atoms, 72 k-points): 40 s (bands at 12 k-points) and 2.9 min (with a search for the band edges over many further k-points) on 16 vCPUs (Intel Xeon).", "Together these used 1.7 vCPU-hours."]}}